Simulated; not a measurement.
{"formula": "Sc12Ni5Al", "space_group": "Immm", "property": "Bader charges", "method": {"name": "r²SCAN, with Bader's analysis of the density", "program": "our DFT code", "known_error": "In our tests on over 100 crystals, our DFT code's and VASP's mean charges of an element differed by 0.01 e in the median, and by about 0.3 e at most, in perchlorates, where our DFT code's match a calculation with all the electrons."}, "notes": ["Sites are numbered by element in the order of the structure's list, and are given only where an element's atoms differ by 0.05 e or more.", "A Bader charge is not an oxidation state: in a salt it's usually smaller, and in an alloy it also counts how the atoms share the space.", "Our own script averages the atoms' charges, and gives any maximum of the density on a bond between two like atoms of a non-metal or metalloid to those atoms.", "Electrons between the atoms, as in an electride, count as an atom's unless the density has a maximum there."], "values": {"mean_charges_e": {"Sc": 1.13, "Ni": -2.18, "Al": -2.62}, "charges_of_unlike_sites_e": {"Sc1": 0.86, "Sc2": 1.23, "Sc3": 1.3, "Ni1": -2.47, "Ni2": -2.1, "Ni3": -2.13}, "mean_basin_volumes_Å3": {"Sc": 15.0, "Ni": 26.1, "Al": 38.8}}, "structure": {"cell": {"a": 8.687, "b": 8.768, "c": 9.187}, "sites": [["Sc", "8l", 0, 0.1942, 0.2233], ["Sc", "8m", 0.299, 0, 0.325], ["Sc", "8n", 0.2862, 0.1836, 0], ["Ni", "2a", 0, 0, 0], ["Ni", "4g", 0, 0.3547, 0], ["Ni", "4j", 0.5, 0, 0.1275], ["Al", "2c", 0.5, 0.5, 0]], "relaxed_in": "r²SCAN", "starting_structure": "a calculated one from the Alexandria database"}, "ground_state": {"method": "r²SCAN", "program": "our DFT code", "energy_above_hull_meV_per_atom": 4, "magnetic_order": "none"}, "run_times": {"this_property": ["Our DFT code, r²SCAN single point with Bader charges (18 atoms, 256 k-points): 30 s on 16 vCPUs (AMD EPYC)."]}}